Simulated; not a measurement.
{"formula": "LiGdUF8", "space_group": "I-4", "property": "band gap", "method": {"name": "HSE06, without phonons or spin–orbit coupling", "program": "dft", "known_error": "We have no test on such magnets, and in our tests on four magnetic dioxides of actinides HSE06 missed the measured gap by 0.3 eV on average."}, "notes": ["The least direct gap is taken within one spin.", "Spin–orbit coupling, which is left out, splits a partly filled f shell, and may change this gap markedly.", "Coordinates of k are in the reciprocal axes of the conventional cell.", "The remaining notes are on the crystal's structure and ground state.", "The ground state's moments on uranium are the spins alone, without the orbital moments that spin–orbit coupling brings. The real moments on uranium, and their order, may be quite different, or they may vanish.", "r²SCAN+U can choose the wrong magnetic order, or give one to a crystal that really has none."], "caution": "The crystal's structure or ground state is in some doubt; see the notes after the results.", "structure": {"cell": {"a": 5.327, "c": 10.954}, "sites": [["Li", "2a", 0, 0, 0], ["Gd", "2c", 0, 0.5, 0.25], ["U", "2b", 0, 0, 0.5], ["F", "8g", 0.1598, 0.2803, 0.0756], ["F", "8g", 0.173, 0.8006, 0.6637]], "relaxed_in": "r²SCAN+U (U = 1 eV on uranium)", "starting_structure": "a calculated one, made by putting other elements into a structure from the Materials Project or the Crystallography Open Database and relaxing it with the learned potential PET-OMat"}, "values": {"band_gap_eV": 3.46, "gap_type": "indirect, but nearly direct", "valence_top_at": "zone-boundary point k = (0, 0, 1)", "conduction_bottom_at": "zone-boundary point k = (0.5, 0, 0.5)", "least_direct_gap_eV": 3.47, "least_direct_gap_at": "zone-boundary point k = (0.5, 0, 0.5)", "band_gap_with_spin_orbit_eV": null, "sizes_of_the_largest_moments_within_atomic_spheres_μB": {"Gd": 6.86, "U": 1.7}}, "ground_state": {"method": "r²SCAN+U", "program": "dft", "energy_above_hull_meV_per_atom": 59, "band_gap_eV": 1.86, "band_gap_with_spin_orbit_eV": 1.71, "magnetic_order": "ferrimagnetic", "kind_of_order_is_decided_in_this_method": false}, "notes_on_the_results": {"notes": ["Both edges belong to the minority spin.", "HSE06 with spin–orbit coupling isn't set up here for magnets. The change that the coupling makes in r²SCAN+U would leave a gap of 3.32 eV, but what it does to this partly filled shell there needn't hold in HSE06.", "The remaining notes are on the crystal's structure and ground state.", "The magnetic order is undecided, since the lowest states are too close to rank with confidence.", "A distortion to a lower symmetry strains the crystal by up to 0.6% and shifts atoms by up to 0.03 Å, which is averaged out in the structure that is given."]}, "run_times": {"this_property": ["HSE06 single point with band energies, 2 runs (11 atoms, 48 k-points, bands at 5 k-points, spin-polarised): 4.0 to 5.7 min each on 16 vCPUs (Intel Xeon).", "PBEsol+U single point, 2 runs (11 atoms, 3×3×3 k-mesh, spin-polarised): 15 to 96 s each on 4 vCPUs (Intel Xeon 6975P-C).", "PBEsol+U search for the lowest filling of the orbitals (11 atoms, 3×3×3 k-mesh, spin-polarised, light settings): 64 s on 4 vCPUs (AMD EPYC 9R45).", "Together these used 2.8 vCPU-hours."]}}